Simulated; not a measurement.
{"formula": "Y3Cu3Sb4", "space_group": "I-43d", "property": "Raman spectrum", "method": {"name": "harmonic modes at Γ, from force constants, Born charges and Raman tensors by perturbation theory in r²SCAN, with Placzek's formula for a powder's areas at 532 nm and 300 K, off resonance", "program": "The DFT code, with our own scripts for the modes, their symmetries and their areas", "known_error": "In our tests on 40 insulators, half of 110 measured Raman lines were met within 1.4%, and nine in ten within 7%."}, "notes": ["Strongest means of largest area. Widths aren't calculated, and a narrow line may stand taller.", "Only a few kinds of bond are examined in naming a mode's motion, so it may also stretch others.", "Polar modes are given at their transverse frequencies, with only the Raman area that is scattered within about 15 cm⁻¹ of those. Their longitudinal and oblique waves scatter at other frequencies, and are left out of the lines, the total and the shares.", "The values leave out spin–orbit coupling."], "caution": "Some of these results are doubtful; see the notes after them.", "structure": {"cell": {"a": 9.569}, "sites": [["Y", "12a", 0.375, 0, 0.25], ["Cu", "12b", 0.875, 0, 0.25], ["Sb", "16c", 0.0782, 0.0782, 0.0782]], "relaxed_in": "r²SCAN", "starting_structure": "a calculated one from the Materials Project"}, "values": {"lines_allowed_by_symmetry": 13, "strongest_line_cm-1": null, "strongest_line_percent_of_area": null, "strongest_line_efficiency_1e-9_per_cm_per_sr": null, "total_efficiency_1e-9_per_cm_per_sr": null, "lines": [{"frequency_cm-1": 83, "symmetry": "T2", "area_percent_of_strongest": null, "kinetic_energy_and_motion": "Y 47%, Cu 30%, Sb 23%"}, {"frequency_cm-1": 85, "symmetry": "E", "area_percent_of_strongest": null, "kinetic_energy_and_motion": "Y 83%"}, {"frequency_cm-1": 101, "symmetry": "A1", "area_percent_of_strongest": null, "kinetic_energy_and_motion": "Sb 100%"}, {"frequency_cm-1": 104, "symmetry": "E", "area_percent_of_strongest": null, "kinetic_energy_and_motion": "Sb 61%, Cu 27%"}, {"frequency_cm-1": 105, "symmetry": "T2", "area_percent_of_strongest": null, "kinetic_energy_and_motion": "Sb 79%, Cu 19%"}, {"frequency_cm-1": 112, "symmetry": "T2", "area_percent_of_strongest": null, "kinetic_energy_and_motion": "Sb 56%, Y 41%"}, {"frequency_cm-1": 123, "symmetry": "T2", "area_percent_of_strongest": null, "kinetic_energy_and_motion": "Y 60%, Cu 33%"}, {"frequency_cm-1": 149, "symmetry": "T2", "area_percent_of_strongest": null, "kinetic_energy_and_motion": "Y 69%, Sb 25%"}, {"frequency_cm-1": 151, "symmetry": "E", "area_percent_of_strongest": null, "kinetic_energy_and_motion": "Sb 95%"}, {"frequency_cm-1": 172, "symmetry": "T2", "area_percent_of_strongest": null, "kinetic_energy_and_motion": "Cu 67%, Sb 17%, Y 17%; stretches Cu–Sb"}, {"frequency_cm-1": 182, "symmetry": "T2", "area_percent_of_strongest": null, "kinetic_energy_and_motion": "Cu 57%, Y 25%, Sb 18%; stretches Cu–Sb"}, {"frequency_cm-1": 203, "symmetry": "T2", "area_percent_of_strongest": null, "kinetic_energy_and_motion": "Cu 66%, Sb 24%; stretches Cu–Sb"}, {"frequency_cm-1": 204, "symmetry": "E", "area_percent_of_strongest": null, "kinetic_energy_and_motion": "Cu 67%, Sb 33%; stretches Cu–Sb"}], "optical_modes_by_where_symmetry_allows_them": {"Raman": "A1 + 4E", "Raman and infrared": "8T2", "neither Raman nor infrared": "3A2 + 7T1"}, "mean_electronic_permittivity": 22.57}, "ground_state": {"method": "r²SCAN", "program": "dft", "energy_above_hull_meV_per_atom": 8, "magnetic_order": "none"}, "notes_on_the_results": {"notes": ["In r²SCAN the least direct gap is only 0.48 eV, under our limit of 0.7 eV, below which a response of third order depends strongly on the gap, and may not be converged. So the lines' areas are unsettled, and nothing that rests on them counts as a value.", "By the unsettled areas, the line of largest area, at 151 cm⁻¹ and of symmetry E, has an efficiency of 31960 × 10⁻⁹ per cm and steradian, and 37% of the area of all the transverse lines. Together, they have 86806 × 10⁻⁹ per cm and steradian.", "With a least direct gap of only 0.48 eV in r²SCAN, the Raman strengths are rough, and in our test a gap of 1.2 eV gave ZnO the wrong strongest line. They grow fast as a gap narrows, so any error in the gap shows in them, and a laser of 2.33 eV that is near the real gap, or above it, gives other strengths, by resonance.", "A separate calculation of its harmonic spectrum, by frozen waves, found no imaginary mode at its own wavevectors.", "The remaining notes are on the crystal's structure and ground state.", "In r²SCAN, a gap as narrow as this crystal's is often half the real one, or less."]}, "run_times": {"this_property": ["r²SCAN DFPT Γ-point phonons, permittivity and Born charges with their ground state (20 atoms, 5×5×5 k-mesh, further k-points of its own for the field's response): 2.3 min on 16 vCPUs (AMD EPYC).", "r²SCAN DFPT Raman tensors and χ⁽²⁾ with their ground state (20 atoms, 3×3×3 k-mesh, 7×7×7 k-mesh for the density and further k-points of its own for the field's response): 11 min on 16 vCPUs (AMD EPYC).", "Together these used 3.7 vCPU-hours."]}}